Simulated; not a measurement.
{"formula": "C2H6ClCuSe", "space_group": "P2_1/c", "property": "lattice thermal conductivity", "of": {"temperature_K": 600}, "method": {"name": "the phonons' Boltzmann equation with three-phonon, four-phonon and isotope scattering, and wave-like tunnelling between branches, on forces from r²SCAN+rVV10", "program": "The DFT code, phono3py 4.13 and FourPhonon 1.3, with our own scripts for the force constants", "known_error": "In our tests near 300 K, some in PBEsol, crystals that were too anharmonic for this method or had imaginary modes came out at 0.3 to 4 times the measured value."}, "notes": ["The crystal is taken as perfectly ordered, and any mixing of its elements on one kind of site, as in a solid solution, would usually lower the conductivity, and greatly if their masses differ widely.", "Wavevectors q are in the reciprocal axes of the conventional cell.", "The remaining notes are on the crystal's structure and ground state.", "r²SCAN binds monovalent Cu in halides too weakly against divalent Cu and the metal, by 0.3 to 0.5 eV for each Cu atom in our tests against measurement. So it makes the real CuCl, CuBr and CuI unstable, and halides with less Cu too stable.", "r²SCAN+rVV10 puts Cu's and Ag's filled d levels too high, so such a compound's gap is typically 0.6 to 1.1 eV too narrow, and can close."], "caution": "Some of these results are doubtful; see the notes after them.", "structure": {"cell": {"a": 7.011, "b": 6.712, "c": 10.865, "beta": 93.98}, "sites": [["Cu", "4e", -0.0041, 0.053, 0.1214], ["C", "4e", 0.2291, 0.1191, 0.3947], ["C", "4e", 0.382, 0.125, 0.7065], ["H", "4e", 0.109, 0.0967, 0.4514], ["H", "4e", 0.2769, 0.5221, 0.859], ["H", "4e", 0.3553, 0.5038, 0.1469], ["H", "4e", 0.3436, 0.1999, 0.4458], ["H", "4e", 0.4457, 0.2467, 0.6572], ["H", "4e", 0.4695, 0.0847, 0.7895], ["Se", "4e", 0.1338, 0.2096, 0.7589], ["Cl", "4e", 0.2381, 0.6314, 0.5299]], "relaxed_in": "r²SCAN+rVV10", "starting_structure": "a calculated one from the Materials Project"}, "values": {"conductivity_W_per_m_K": null}, "ground_state": {"method": "r²SCAN+rVV10", "program": "dft", "energy_above_hull_meV_per_atom": 66, "magnetic_order": "none"}, "notes_on_the_results": {"notes": ["The conductivity isn't settled, since at 600 K the calculated widths of its phonons are on average 76.4% of their frequencies, counting none as over 100%, and we trust this perturbation theory only up to 8%. Without four-phonon scattering, whose calculated rates are unsure once they are so high, the mean width would be 8.7%. The fitted force constants give no imaginary phonon.", "Much of the heat would pass by tunnelling between modes, which this method overestimates in a crystal of weakly bound layers, chains or molecules. The solution itself came to 3.47 W/(m K), as a mean over directions. That and the figures below may be far off, and count as no values. In our tests, crystals that were too anharmonic mostly came out at 0.4 to 0.9 times their measured conductivities, but CuI at 4 times. The force constants were fitted to the forces in 70 randomly displaced supercells, with Born charges found by perturbation theory with r²SCAN.", "By direction, the solution came to 3.17 W/(m K) along a, 3.88 along b and 3.35 along c. The lowest isn't settled, since much of it is tunnelling between modes, which this method overestimates across weakly bound layers or chains.", "The heat capacity is 2.37 MJ/(m³ K). In displacements as large as classical thermal motion's, the cubic forces are 24% of the harmonic ones. The strongest bonds set that figure, which says little of a loosely held atom. Over all the modes, most of which carry little heat, the phonons' widths are on average 76.4% of their frequencies, and would be 8.7% without four-phonon scattering. Four-phonon collisions make 67% of the scattering of those that carry the heat.", "Half of the heat is carried by phonons below 22 cm⁻¹, and nine tenths below 59, in a spectrum that reaches 3171 and whose widest gap runs from 1465 to 3024. Half is carried by free paths of over 2.0 nm, in modes that hold 0.22% of the heat capacity. Half is carried by phonons that are faster than 1.6 km/s, and half by those that live longer than 1.1 ps. These medians follow whichever modes still carry the heat, so more scattering can raise them.", "By frequency, 26% of the heat is carried below 20 cm⁻¹, and from there, in steps of 10 cm⁻¹, the shares are 46, 12, 4, 2, 3, 2 and 2%, with 4% above 90. By branch, counted from the lowest at each wavevector, the first 6 carry 28, 23, 29, 5, 2 and 1%, and the other 126 together 12%.", "These are the 8 modes with the largest shares of the heat on this mesh of 105 wavevectors, each with its number of equivalent wavevectors, its frequency, speed and lifetime, and their joint share: branch 3 at q = (0, 1/7, 0), ×2, 22 cm⁻¹, 2.9 km/s, 3.5 ps, 17.0%; branch 1 at q = (0, 1/7, 1/3), ×4, 18 cm⁻¹, 1.6 km/s, 2.0 ps, 7.9%; branch 1 at q = (0, 0, 1/3), ×2, 14 cm⁻¹, 1.5 km/s, 2.3 ps, 5.1%; branch 3 at q = (1/5, 0, 0), ×2, 25 cm⁻¹, 2.4 km/s, 0.95 ps, 5.0%; branch 2 at q = (0, 1/7, 0), ×2, 15 cm⁻¹, 2.0 km/s, 1.9 ps, 4.3%; branch 2 at q = (0, 0, 1/3), ×2, 21 cm⁻¹, 1.8 km/s, 1.2 ps, 4.0%; branch 1 at q = (0, 1/7, 0), ×2, 13 cm⁻¹, 1.8 km/s, 2.0 ps, 3.7%; branch 2 at q = (1/5, 1/7, 0), ×4, 21 cm⁻¹, 1.6 km/s, 1.0 ps, 3.5%. The modes nearest Γ also stand for the longer waves that the mesh misses, so their shares, and those of the lowest frequencies, depend on the mesh. The four-phonon rates are sampled at random, so the lifetime and share of a mode that is scattered mostly that way can be far off.", "It would be 5% higher without four-phonon scattering, the same with one isotope of each element, and the same by relaxation times. Tunnelling between modes gives 99% of it, or 3.4 W/(m K), which is left out of the shares of the heat above. In grains of 100 nm, whose walls scatter every phonon, it is 3.47 W/(m K), or 100% as much. That includes 3.4 W/(m K) of tunnelling, which was calculated again with the walls' scattering added to the modes' widths. Of the heat in those grains, tunnelling aside, half is carried below 22 cm⁻¹ and nine tenths below 61, and the lowest three branches carry 79%. Tunnelling isn't calculated again for the mean values without four-phonon scattering and with one isotope of each element, but is held at 3.4 W/(m K).", "By the fitted force constants, the lowest optical mode at Γ is 35 cm⁻¹, moving the atoms mostly along a, with 44% of its kinetic energy on Se, 24% on Cu, 14% on Cl and 14% on C; and the lowest mode of the waves that double the cell, at q = (0, 0, 1/2), is 21 cm⁻¹, moving the atoms mostly along a, with 40% of its kinetic energy on Se, 29% on Cu, 16% on Cl and 12% on C. Under 40 cm⁻¹ the fit can be off by tens of cm⁻¹, and can hide a weak instability. A mode can be low because its atoms are heavy, so these shares needn't show which atom is held most loosely.", "At 600 K its phonons are strongly damped. Heat then also shifts their frequencies, which is left out, and can change the value by a third or more. The widths and the four-phonon share may be too high, and the conductivity too low, since the crystal has stiff bonds, with phonons up to 3171 cm⁻¹, and where such bonds swing, as in a molecular ion, this method can overstate four-phonon scattering. Hydrogen's zero-point motion is large, and its effect on the force constants is left out. In our test, r²SCAN gave LiH 1.5 times its measured conductivity, and NaH 3 times a pressed pellet's.", "A separate calculation of its harmonic spectrum, by frozen waves, found no imaginary mode at its own wavevectors."]}, "run_times": {"this_property": ["Drawing of randomly displaced supercells: 7 s on 4 vCPUs (Intel Xeon).", "r²SCAN+rVV10 single point, 74 runs: from 6 s (132 atoms, 2 k-points) to 58 s (220 atoms, 4 k-points) on 16 vCPUs, summing to 26 min.", "r²SCAN DFPT permittivity and Born charges with their ground state (44 atoms, 36 k-points, further k-points of its own for the field's response): 37 s on 16 vCPUs (Intel Xeon).", "phono3py and FourPhonon, phonon Boltzmann transport with three-phonon scattering and randomly sampled four-phonon processes, after a fit of force constants to given forces (44 atoms, 105 three-phonon q-points): 23 min on 16 vCPUs (Intel Xeon).", "Together these used 13 vCPU-hours."]}}